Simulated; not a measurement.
{"formula": "Al2O3", "space_group": "R-3", "property": "spin–orbit splittings at the band edges", "method": {"name": "r²SCAN with spin–orbit coupling", "program": "dft", "known_error": "In our tests on 11 semiconductors with no atom heavier than tellurium, r²SCAN's split-off energies were typically 5% under the measured ones (in Carrier and Wei, arXiv:cond-mat/0403409), while its gaps are usually too narrow, and its spin splittings have had only one test against measurement (Sakano et al., arXiv:1205.3005)."}, "notes": ["The bands, and so the gap, were made self-consistent with spin–orbit coupling, with no atom moved.", "The crystal has an inversion, which with time reversal keeps every level twofold, so no band's spins are split.", "Coordinates of k are in the reciprocal axes of the conventional cell.", "The remaining notes are on the crystal's structure and ground state.", "The gap in r²SCAN is typically 20 to 30% too narrow, by our tests."], "structure": {"cell": {"a": 4.802, "c": 13.406}, "sites": [["Al", "3a", 0, 0, 0], ["Al", "3b", 0, 0, 0.5], ["Al", "6c", 0, 0, 0.1932], ["O", "18f", 0.0119, 0.3124, 0.0918]], "relaxed_in": "r²SCAN", "starting_structure": "a calculated one from the Alexandria database"}, "values": {"r²SCAN_gap_without_the_coupling_eV": 6.88, "r²SCAN_gap_with_the_coupling_eV": 6.88, "valence_top_at": "near k = (0.19, −0.02, 0.02)", "conduction_bottom_at": "Γ", "valence_spin_splitting_meV": 0, "valence_spin_splitting_coefficient_α_eV_Å": 0, "conduction_spin_splitting_meV": 0, "conduction_spin_splitting_coefficient_α_eV_Å": 0}, "measured": ["Measured on Al2O3 (corundum, R-3c): band gap 9.1 eV (300 K, normal-incidence specular reflectance).", "Measured on Al2O3 (sapphire, R-3c): band gap 9.0 eV.", "Measured on Al2O3 (phase not stated): band gap 8.7 eV (approximate value)."], "ground_state": {"method": "r²SCAN", "program": "dft", "energy_above_hull_meV_per_atom": 79, "magnetic_order": "none"}, "notes_on_the_results": {"notes": ["Without the coupling, neither edge is a threefold level that lies clear of the other bands, so no split-off energy is given.", "The remaining notes are on the crystal's structure and ground state.", "The crystal lies 79 meV per atom above another structure of this formula, a measured one (COD 2300448) in space group R-3c."]}, "run_times": {"this_property": ["r²SCAN+SOC single point with band energies (10 atoms, 100 k-points, with a search for the band edges over many further k-points): 8 s on 16 vCPUs (Intel Xeon)."]}}